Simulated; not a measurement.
{"formula": "Cu3N", "space_group": "Pm-3m", "property": "point defect", "of": {"defect": "Dy on Cu's site"}, "method": {"name": "HSE06 supercell at one k-point, with the atoms held where r²SCAN left them after a search in PBEsol, and corrected for its size, with the 4f electrons of Dy held in the core, as many as Dy³⁺ has", "program": "VASP 6.6.1, with our DFT code for the band gap and the permittivities, and pydefect 0.10.1 for the correction", "known_error": "This sort of defect wasn't checked systematically, but donors' levels deeper than 0.1 eV were 0.3 eV from measured ones on average, and anion vacancies' 0.5 eV; any level at which the 4f shell of Dy gains or loses an electron is missing, and so is any charge that needs one."}, "notes": ["Charges from +2 to 0 were calculated, in a supercell of 64 atoms whose images lie 10.7 Å apart. There, at one mean-value k-point, away from Γ, VASP relaxed eight defect structures with PBEsol, and then, with r²SCAN, the best at each charge that the defect held. A relaxation stops, often at its first step in the second functional, once it is predicted to gain under 4 meV more in the first or 8 meV in the second, and that gain is counted. One that runs out of steps may have up to 50 meV left. The size correction (after Kumagai and Oba) uses a static permittivity of 12.9.", "Only the nearest neighbours are listed, so longer bonds may be left out.", "A shallow level's depth isn't the hybrid's own, since the model takes its mass and permittivity from the study in r²SCAN."], "caution": "Some of these results are doubtful; see the notes after them.", "values": {"host_band_gap_eV": 0.87, "stable_charges": [2, 1, 0], "further_charges_may_be_stable": true, "transition_levels": [{"charges": "+2/+1", "above_valence_band_eV": 0.79, "below_conduction_band_eV": 0.07, "kind": "shallow donor"}, {"charges": "+1/0", "above_valence_band_eV": 0.85, "below_conduction_band_eV": 0.02, "kind": "shallow donor"}]}, "structure": {"cell": {"a": 3.788}, "sites": [["Cu", "3c", 0, 0.5, 0.5], ["N", "1b", 0.5, 0.5, 0.5]], "relaxed_in": "r²SCAN", "starting_structure": "a measured one from the Crystallography Open Database"}, "ground_state": {"method": "r²SCAN", "program": "our DFT code", "energy_above_hull_meV_per_atom": 242, "magnetic_order": "none"}, "notes_on_the_results": {"notes": ["VASP then ran HSE06 on two of the defect's structures and on the perfect cell, with the atoms held. Those are the states that were stable in r²SCAN or might become so, and the hybrid hasn't tested any other charge. The valence-band top is the perfect cell's highest level, moved by r²SCAN's step from its k-point to the true top, and the gap of 0.9 eV is HSE06's by our DFT code.", "As the Fermi level rises through the gap, the defect's charge goes from +2 to +1, then 0. (+2/+1) is shallow: no deeper state of its electron was found, and a hydrogen-like model with a calculated band mass of 0.22 free-electron masses binds it by roughly 0.073 eV. (+1/0) is shallow: no deeper state of its electron was found, and a hydrogen-like model with a calculated band mass of 0.22 free-electron masses binds it by roughly 0.018 eV. No negative state was found to be stable in the gap.", "Counting from the valence-band top, the study from r²SCAN's energies, in the same gap, has (+2/+1) shallow, about 0.073 eV from the conduction-band bottom by a hydrogen-like model; (+1/0) shallow, about 0.018 eV from the conduction-band bottom by a hydrogen-like model.", "At a charge of +2, it has 2 N at 2.23 to 2.27 Å, where Cu had 2 N at 1.89 Å, and lies 1.4 Å off the site, and one Cu atom has moved 0.7 Å away from the defect's site.", "The 4f electrons of Dy are held in the core, so any band edge, level or trapping that they would bring is left out. No run was made at a negative charge, since the search stops where PBEsol shows no level of the defect's own for more electrons, so such a state isn't ruled out.", "The remaining notes are on the crystal's structure and ground state.", "Learned potentials relaxed some other structures of this formula and put them higher, and DFT didn't calculate them, so one may still be lower.", "In r²SCAN, a gap as narrow as this crystal's is often half the real one, or less."]}, "run_times": {"this_property": ["Our DFT code, r²SCAN single point (4 atoms, 256 k-points): 4 s on 4 vCPUs (AMD EPYC).", "Our DFT code, HSE06 single point with band energies (4 atoms, 256 k-points, bands at 1 k-point): 12 s on 16 vCPUs (AMD EPYC).", "Our DFT code, HSE06 single point (4 atoms, 256 k-points): 6 s on 16 vCPUs (AMD EPYC).", "Our DFT code, r²SCAN single point with band energies (4 atoms, 500 k-points, bands at 4 k-points): 5 s on 4 vCPUs (AMD EPYC).", "Our DFT code, r²SCAN DFPT Γ-point phonons, permittivity and Born charges with their ground state (4 atoms, 500 k-points, 5,324-point k-mesh for the density and further k-points of its own for the field's response): 89 s on 4 vCPUs (Intel Xeon).", "pydefect, finite-size charge corrections, 8 runs: 2 to 3 s each on 4 vCPUs (AMD EPYC), summing to 20 s.", "Its runs, timed or not, include those on the perfect crystal, and the semilocal search for the defect's structures."]}}